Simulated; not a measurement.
{"series": "CH2C(CH2)N*, on the clean faces of conductors", "what_changes": "the face", "about": "These values are gathered from the members' own records, and the series may have further members that aren't given here. A pair of members is compared in the methods that have both. The methods disagree on it if two put it in opposite orders, each by more than any stated margin, and it's otherwise too close to tell if one is within that margin. Signs are counted likewise. A percentage is null where the mean size is within the margin. Agreement between methods doesn't show that they're right.", "quantities": [{"quantity": "the energy of 3 CH4(g) + NH3(g) → CH2C(CH2)N* + 5.5 H2(g), in eV", "methods_and_checks": ["Plane-wave PAW DFT. rev-vdW-DF2 made the structures and vibrations, from starts that learned potentials proposed, and r²SCAN+rVV10, optB88-vdW and RPBE are single points on those structures. optB88-vdW is close kin to rev-vdW-DF2, so their agreement shows little, and RPBE has no dispersion, so it binds large fragments too weakly. A star marks what is adsorbed. Each fragment is alone in its cell on a clean face, where a film that grows is crowded and rough. Energies are electronic, with no zero-point energy unless they say so. Against 9 binding energies of H, O and small molecules on Ru, Rh and Ir, derived from measurements, the mean absolute error was 0.33 eV (29% of the mean size) in rev-vdW-DF2, 0.49 (43%) in r²SCAN+rVV10, 0.33 (29%) in optB88-vdW and 0.29 (25%) in RPBE. In rev-vdW-DF2, all of them were too strong. RPBE's error is mostly that of NH₃ and two alkanes, which it binds too weakly or not at all. In rev-vdW-DF2, 7 differences between them of over 0.2 eV (0.61 on average) were 25% off, and 100% had the right sign. So rev-vdW-DF2 missed our pass mark (0.2 eV and 25%, with differences under 50% off and 85% right in sign). Trends between faces are barely tested. No measured case had a halogen, a precursor or a large ligand, or was on Mo or a compound."], "members": [{"member": "CoSi₂(111)", "rev-vdW-DF2": 2.95, "r²SCAN+rVV10": 3.23, "optB88-vdW": 2.9, "RPBE": 4.32}, {"member": "Cu(111)", "rev-vdW-DF2": 4.66, "r²SCAN+rVV10": 4.76, "optB88-vdW": 4.62, "RPBE": 6.19}, {"member": "HfN(100)", "rev-vdW-DF2": 2.12, "r²SCAN+rVV10": 2.01, "optB88-vdW": 1.78, "RPBE": 3.36}, {"member": "NiAl(100)", "rev-vdW-DF2": 0.67, "r²SCAN+rVV10": 0.94, "optB88-vdW": 0.49, "RPBE": 2.0}, {"member": "NiSi(010)", "rev-vdW-DF2": 2.2, "r²SCAN+rVV10": 2.42, "optB88-vdW": 2.13, "RPBE": 3.61}, {"member": "NiSi(111)", "note": "It moves an atom of the slab by 0.97 Å, so it doesn't simply lie on the face as that was cut.", "rev-vdW-DF2": 2.02, "r²SCAN+rVV10": 2.09, "optB88-vdW": 1.95, "RPBE": 3.44}, {"member": "NiSi₂(111)", "rev-vdW-DF2": 2.84, "r²SCAN+rVV10": 3.15, "optB88-vdW": 2.7, "RPBE": 4.04}, {"member": "TaSi₂(10-12)", "rev-vdW-DF2": 2.46, "r²SCAN+rVV10": 2.85, "optB88-vdW": 2.35, "RPBE": 3.84}, {"member": "δ-Ni₂Si(100)", "rev-vdW-DF2": 3.07, "r²SCAN+rVV10": 3.41, "optB88-vdW": 3.08, "RPBE": 4.52}, {"member": "η₂-CuAl(001)", "rev-vdW-DF2": 2.15, "r²SCAN+rVV10": 2.57, "optB88-vdW": 1.94, "RPBE": 3.46}, {"member": "θ-CuAl₂(001)", "note": "It moves an atom of the slab by 1.01 Å, so it doesn't simply lie on the face as that was cut.", "rev-vdW-DF2": 1.71, "r²SCAN+rVV10": 2.04, "optB88-vdW": 1.45, "RPBE": 2.9}], "agreement": {"margin": 0.05, "all methods but RPBE": {"on_each_member's_sign": {"agree": 11, "disagree": 0}, "on_each_pair's_order": {"agree": 49, "disagree": 2, "too_close_to_tell": 4}}, "all methods": {"on_each_member's_sign": {"agree": 11, "disagree": 0}, "on_each_pair's_order": {"agree": 49, "disagree": 2, "too_close_to_tell": 4}}, "r²SCAN+rVV10 against rev-vdW-DF2": {"on_each_member's_sign": {"agree": 11, "disagree": 0}, "on_each_pair's_order": {"agree": 50, "disagree": 1, "too_close_to_tell": 4}, "mean_difference": 0.238, "mean_absolute_difference_as_percent_of_the_mean_size": 10.6, "mean_absolute_difference_in_changes_between_members_as_percent_of_their_mean_size": 16.4}, "optB88-vdW against rev-vdW-DF2": {"on_each_member's_sign": {"agree": 11, "disagree": 0}, "on_each_pair's_order": {"agree": 51, "disagree": 1, "too_close_to_tell": 3}, "mean_difference": -0.133, "mean_absolute_difference_as_percent_of_the_mean_size": 5.5, "mean_absolute_difference_in_changes_between_members_as_percent_of_their_mean_size": 11.4}, "RPBE against rev-vdW-DF2": {"on_each_member's_sign": {"agree": 11, "disagree": 0}, "on_each_pair's_order": {"agree": 51, "disagree": 1, "too_close_to_tell": 3}, "mean_difference": 1.35, "mean_absolute_difference_as_percent_of_the_mean_size": 55.2, "mean_absolute_difference_in_changes_between_members_as_percent_of_their_mean_size": 11.7}}}]}